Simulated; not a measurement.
{"formula": "La2ZnSnO6", "space_group": "R-3", "property": "surface energy and band edges", "of": {"face": "(1 1 -2 0)", "termination": "2 O, with O at 0.69 Å beneath it as cut"}, "method": {"name": "r²SCAN on a slab, with HSE06 for the band edges that are marked so", "program": "dft", "known_error": "In our tests on ten faces, ionisation energies were on average 0.4 eV off in HSE06 and 0.8 in r²SCAN, and up to 1.1 and 1.7 too low (MgO), and seven faces' affinities 0.3 and 0.4 eV off on average, and up to 0.9 and 1.2; the surface energy is untested."}, "notes": ["The band edges are the crystal's own, and leave out the face's states in the gap.", "The cut breaks 13.2 La–O (2.38 to 2.88 Å), 4.4 Sn–O (2.05 Å) and 4.4 Zn–O (2.09 Å) bonds per nm², for the two new faces together.", "The slab is bare and stoichiometric. A learned potential (PET-OMat) chose its cut and starting positions, from which r²SCAN relaxed it, with its middle held. A reconstruction may have been missed.", "The values leave out spin–orbit coupling.", "The remaining notes are on the crystal's structure and ground state.", "The gap in r²SCAN is typically 20 to 30% too narrow, by our tests."], "values": {"surface_energy_J_per_m2": 1.14, "ionisation_energy_eV": 6.1, "electron_affinity_eV": 2.35, "ionisation_energy_hse06_eV": 6.85, "electron_affinity_hse06_eV": 2.04, "gap_at_face_eV": 2.78, "empty_surface_states_below_conduction_bottom_eV": 0.96, "tensile_surface_stress_averaged_over_directions_N_per_m": 1.8, "outer_atoms_move_out_from_slab_middle_A": {"O": -0.21}}, "structure": {"cell": {"a": 5.743, "c": 13.698}, "sites": [["La", "6c", 0, 0, 0.2499], ["Zn", "3a", 0, 0, 0], ["Sn", "3b", 0, 0, 0.5], ["O", "18f", 0.0057, 0.4165, 0.2503]], "relaxed_in": "r²SCAN", "starting_structure": "a calculated one from the Alexandria database", "slab": {"atoms": 60, "thickness_A": 17.2, "surface_cell": {"a": 5.64, "b": 8.05, "gamma": 91.4}}}, "ground_state": {"method": "r²SCAN", "program": "dft", "energy_above_hull_meV_per_atom": 38, "magnetic_order": "none"}, "run_times": {"this_property": ["The learned potential PET-OMat, first guess at the structure, which DFT may not use (10 atoms): 7 s on 4 vCPUs (Intel Xeon).", "The learned potential PET-OMat, screening and relaxations of candidate slabs, 3 runs (at most 128 atoms): from 84 s (1 face) to 7.8 min (13 faces) on 16 vCPUs, summing to 11 min.", "r²SCAN relaxation in a fixed cell, 6 runs (6 k-points, cell with vacuum): from 15 s (40 atoms, 5 steps) to 58 s (100 atoms, 7 steps) on 16 vCPUs, summing to 3.0 min.", "r²SCAN single point, 10 runs: from 8 s (40 atoms, 6 k-points, cell with vacuum) to 78 s (100 atoms, 12 k-points, cell with vacuum) on 16 vCPUs, summing to 3.5 min.", "r²SCAN single point, 2 runs (10 atoms, 108 k-points): 9 to 15 s each on 4 vCPUs.", "r²SCAN single point with band energies, 3 runs (12 k-points, cell with vacuum): from 54 s (60 atoms, bands at 29 k-points) to 90 s (100 atoms, bands at 22 k-points) on 16 vCPUs (AMD EPYC), summing to 3.4 min.", "r²SCAN single point with band energies, 2 runs (10 atoms, bands at 1 k-point): 4 s (50 k-points) and 5 s (4×4×4 k-mesh) on 4 vCPUs (AMD EPYC).", "HSE06 single point, 4 runs: from 8 s (10 atoms, 50 k-points) to 89 s (40 atoms, 6 k-points, cell with vacuum) on 16 vCPUs, summing to 4.0 min.", "Together these used 6.6 vCPU-hours.", "These runs were for 3 cuts of its faces together."]}}